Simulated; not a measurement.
{"formula": "Sr2NpO2N2", "space_group": "I4/mmm", "property": "relaxed structure and formation energy", "method": {"name": "r²SCAN", "program": "dft", "known_error": "On compounds of Pa to Cm in our tests, with or without rVV10, it missed over 50 measured formation enthalpies by 0.07 to 0.08 eV per atom and 147 volumes by 2.2% on average."}, "notes": ["A learned potential took the relaxation's first steps, and DFT finished it. No distortion of lower symmetry was looked for, except any that an order of spins or orbitals brings, so the crystal may be unstable against one.", "The values with spin–orbit coupling rest on a further run, with no atom moved and the spins started along c. All the others leave it out. With Pa to Cm we haven't tested the coupling's effect on the formation energy against measurement, and it can differ much between functionals and between programs.", "The hull is built from a list of measured and predicted phases of these elements, in the same method. Most of those were relaxed by a learned potential and then loosely by DFT, which in a few left the potential's cell as it was.", "In our tests the cohesive energies of Th to Cm missed by up to 1 eV per atom.", "Our list of phases has no other structure of this formula, so none was compared.", "A partly filled 5f shell has several states in r²SCAN, and a calculation can end in one that is up to 0.1 eV per atom above the lowest, with another gap and another ranking of the magnetic orders.", "The moments on neptunium are the spins alone, without the orbital moment, which opposes the spin and is usually as large or larger. The real moments on neptunium, and their order, may be quite different, or they may vanish.", "Neptunium has no stable isotope, so this crystal is radioactive.", "With spin–orbit coupling a gap in r²SCAN is usually too narrow, so it needn't be nearer the real one than the gap without.", "r²SCAN can choose the wrong magnetic order, or give one to a crystal that really has none."], "values": {"formation_energy_eV_per_atom": -2.255, "energy_above_hull_meV_per_atom": 2, "cohesive_energy_eV_per_atom": 5.57, "band_gap_eV": 1.33, "gap_is_direct": true, "least_direct_gap_eV": 1.33, "density_g_per_cm3": 6.92, "volume_Å3_per_atom": 16.2, "magnetic_order": "antiferromagnetic", "kind_of_order_is_decided_in_this_method": true, "net_moment_μB_per_formula_unit": 0.0, "formation_energy_with_spin_orbit_eV_per_atom": -2.289, "band_gap_with_spin_orbit_eV": 0.98, "dimensions_of_bonding": 3, "is_polar": false, "nearest_neighbours_Å": {"Np–N": 2.09, "Np–O": 2.17, "Sr–O": 2.43}, "neighbours": {"Sr": "5 O (1 at 2.43 and 4 at 2.96 Å) and 4 N at 2.83 Å", "Np": "4 N at 2.09 Å and 2 O at 2.17 Å [NpN₄O₂ octahedron]", "O": "1 Np at 2.17 Å and 5 Sr (1 at 2.43 and 4 at 2.96 Å)", "N": "2 Np at 2.09 Å (180° apart) and 4 Sr at 2.83 Å"}, "shortest_distances_of_other_pairs_Å": {"Sr–Np": 3.52, "Sr–Sr": 3.82}, "lowest_mixture_of_other_formulas": [{"formula": "SrO", "space_group": "Fm-3m", "share_of_atoms": 0.571, "formation_energy_eV_per_atom": -2.976, "structure_is_from": "the Materials Project"}, {"formula": "Np16N25", "space_group": "R3", "share_of_atoms": 0.366, "formation_energy_eV_per_atom": -1.52, "structure_is_by_analogy": true}, {"formula": "N2", "space_group": "Pa-3", "share_of_atoms": 0.062, "formation_energy_eV_per_atom": -0.016, "structure_is_from": "the Materials Project"}], "energy_above_that_mixture_meV_per_atom": 2}, "structure": {"cell": {"a": 4.176, "c": 13.008}, "sites": [["Sr", "4e", 0, 0, 0.3533], ["Np", "2a", 0, 0, 0], ["O", "4e", 0, 0, 0.1669], ["N", "4c", 0, 0.5, 0]], "relaxed_in": "r²SCAN", "before_relaxation": {"source": "a calculated one from the Alexandria database", "space_group": "I4/mmm", "cell": {"a": 4.215, "c": 13.041}, "sites": [["Sr", "4e", 0, 0, 0.354], ["Np", "2a", 0, 0, 0], ["O", "4e", 0, 0, 0.1666], ["N", "4c", 0, 0.5, 0]]}}, "notes_on_the_results": {"notes": ["Through its 5 O and 4 N, Sr shares faces with 5 Sr and 4 Np, edges with 4 Sr, and corners with 8 Sr and 1 Np. Through its 2 O and 4 N, Np shares faces with 8 Sr, and corners with 2 Sr and 4 Np (Np–N–Np 180°).", "The formation energy is relative to fcc Sr (ferromagnetic in r²SCAN, unlike the real metal; the moments lower that metal by about 8 meV per Sr atom), α-Np, O₂ molecules and N₂ molecules.", "Its gap is called direct or indirect in the zone of the magnetic cell, which is twice as large as the crystal's primitive cell and folds its bands. r²SCAN puts the filled 5f levels of neptunium too high and the empty ones too low, so the real gap may be much wider than r²SCAN's."]}, "run_times": {"relaxation_and_ground_state": ["The learned potential PET-OMat, first guess at the structure, which DFT may not use (7 atoms): 12 s on 4 vCPUs (AMD EPYC).", "r²SCAN single point, 12 runs: from 5 s (7 atoms, 72 k-points, spin-polarised, light settings) to 29 s (7 atoms, 400 k-points, spin-polarised) on 4 vCPUs, summing to 3.0 min.", "r²SCAN single point, 4 runs (14 atoms, spin-polarised): from 6 s (32 k-points, light settings) to 39 s (200 k-points) on 16 vCPUs, summing to 60 s.", "r²SCAN relaxation, 2 runs (7 atoms, 147 k-points, spin-polarised): 76 s (7 steps) and 85 s (8 steps) on 4 vCPUs (Intel Xeon).", "r²SCAN single point with band energies, 2 runs (14 atoms, 200 k-points, spin-polarised): 27 s (bands at 58 k-points) and 32 s (bands at 8 k-points) on 16 vCPUs (Intel Xeon).", "r²SCAN single point with band energies (14 atoms, 36 k-points, bands at 8 k-points, spin-polarised): 16 s on 4 vCPUs (AMD EPYC).", "r²SCAN+SOC single point with band energies, 2 runs (14 atoms, 36 k-points): 49 s (bands at 8 k-points) and 1.8 min (with a search for the band edges over many further k-points) on 16 vCPUs (AMD EPYC).", "Together these used 98 vCPU-minutes."]}}